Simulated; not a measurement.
{"material": "amorphous SiO₂/largely crystalline HfO₂ with an oxide layer of 75% Sn and 25% Nb", "family": "dipole layers between amorphous silica and largely crystalline hafnia", "design": {"dopant": "Sn", "codopant": "Nb", "share": 25}, "added_cations_1e14_per_cm2": {"Nb": 1.81, "Sn": 5.44}, "method": "Learned potentials made this structure. NEP89 quenched the two films, and PET-MAD relaxed them, and then, with every mass set to 25 u, melted the middle of the stack at 5000 K, held it at 3200 K for 4.5 ps, cooled it to 1400 K in 9 ps and then to 100 K, and relaxed it. r²SCAN at 500 eV (PAW, Γ point, dipole correction) then relaxed it for up to 12 steps, towards 0.12 eV/Å. Atoms tagged 0 stayed where the potentials put them, and those tagged 2 moved as one body. The undoped stacks' and crystalline oxides' values were calculated beforehand in the DFT code, with the same PAW files. A threshold shift is the vacuum step of a blank, which is the same stack with a layer of HfO₂, less this stack's.", "check_against_measurements": "This method missed its check: for six elements, differences between mean shifts were 0.32 V off, where 0.25 was allowed and predicting no change gives 0.44. That supports a large change's direction, and not its size. The other quantities are unchecked. No measured shift was compared for Nb. No measured shift was compared for Sn.", "limits": "There is no silicon channel, gate metal or fixed charge, and the layer was put at the interface by hand. The potentials have no explicit long-range electrostatics. PET-MAD's energies favour large dipoles more than r²SCAN's do, so it probably exaggerates differences between layers. The slab's free faces can set its gap. The melt's height is fixed by an assumed volume for each oxide, which the added thickness mostly repeats.", "note": "This is one small glass. Its step scatters from glass to glass by 0.6 to 1.2 V, depending on the layer, so only the mean of many is a prediction. A state's shares are as the DFT code divides it among the atoms, and another division would give other shares.", "zero_of_the_shifts": "The blank only adds HfO₂ to HfO₂, which should shift nothing, yet its vacuum step lies 0.26 ± 0.05 V from that of the stack with no layer, for an unknown cause. So the zero of these shifts is unsure by about that much, and those from the blank were mostly more negative than the measured ones. This layer's mean shift is negative from the blank and positive from the stack with no layer, so the calculation doesn't show which way it moves a threshold.", "threshold_shift_of_all_cells_V": {"mean": -0.129, "standard_error": 0.076, "cells": 112, "mean_from_the_stack_with_no_layer": 0.129}, "r2SCAN": {"vacuum_step_hafnia_less_silica_eV": 0.027, "slab_gap_eV": 2.362, "highest_filled_state_shares": {"O": 0.95, "Si": 0.0, "Hf": 0.05, "Nb": 0.0, "Sn": 0.0}, "lowest_empty_state_shares": {"O": 0.49, "Si": 0.01, "Hf": 0.03, "Nb": 0.23, "Sn": 0.24}, "threshold_shift_V": -0.794, "largest_force_left_eV_per_angstrom": 0.082, "dopants": {"Nb": {"effective_coordination_number": 4.85, "oxygen_bond_angstrom": 1.929, "share_of_its_oxygens_on_Si": 0.3, "share_of_its_oxygens_on_Hf": 0.4}, "Sn": {"effective_coordination_number": 5.34, "oxygen_bond_angstrom": 2.047, "share_of_its_oxygens_on_Si": 0.15, "share_of_its_oxygens_on_Hf": 0.78}}, "Si_O_Si_bridges": 41, "oxygens_on_one_Si": 14, "O_O_bonds": 0}, "structure_from_the_learned_potentials": {"cell_angstrom": [10.5, 10.5, 30.0], "elements": "O Si Si O O Si Si O O Si O O O O O O Si Si O O O O O Si O O O O O Si O O Si Si Si O O O O O Si O Si O O Si O Si O O O O O O Si Si Si O Si O Si O O O O O Si Si Si O O O O O Hf O O O O O Hf O Hf O Hf O O O O Hf O O O O O Hf O Hf Hf O Hf O O Hf Hf O O O O Hf O O Hf O O Hf Hf O Hf Hf O Hf Hf O O O Hf O O O O Hf O Hf O O Hf Hf O O O O O O O O O O Nb Nb O O O Sn O Sn O O O O Sn O O Sn Sn O Sn O O", "tags": "1000100101101101111100110000111110100111001011001001100111001011001001112222122121212212112222211222212112121122122112121111112121122112221111111111111111111111111111111", "positions_angstrom": [[1.995, 2.934, 11.101], [0.858, 0.258, 6.806], [0.683, 7.931, 6.458], [0.767, 7.976, 8.089], [4.672, 1.495, 17.074], [5.648, 7.048, 6.713], [1.409, 3.101, 6.872], [2.55, 4.796, 13.312], [6.904, 7.275, 5.661], [2.764, 1.983, 12.226], [7.765, 3.5, 13.169], [8.52, 2.298, 8.334], [2.551, 2.022, 13.786], [5.152, 0.035, 11.452], [2.857, 6.079, 8.178], [2.289, 0.519, 11.719], [9.59, 5.685, 16.086], [4.973, 1.458, 10.693], [8.928, 7.669, 11.363], [1.819, 8.829, 10.485], [10.346, 3.455, 6.613], [1.143, 9.414, 5.924], [10.497, 3.536, 12.806], [9.307, 9.232, 11.29], [4.306, 6.373, 6.057], [8.108, 4.556, 7.112], [7.948, 8.412, 7.745], [8.141, 2.042, 5.861], [7.905, 9.979, 11.7], [7.667, 2.608, 9.672], [9.261, 5.156, 11.565], [1.803, 5.732, 10.654], [5.392, 6.716, 11.759], [8.178, 8.204, 6.125], [6.381, 9.514, 11.296], [1.36, 10.481, 8.329], [1.685, 6.778, 5.931], [3.813, 1.63, 9.534], [6.454, 9.152, 9.737], [2.392, 8.915, 13.252], [8.206, 0.493, 6.414], [6.148, 6.028, 7.861], [9.0, 3.627, 12.176], [6.993, 0.261, 7.509], [3.521, 6.598, 19.257], [1.656, 9.576, 11.946], [1.627, 2.932, 8.458], [8.802, 3.104, 6.938], [9.916, 9.55, 9.82], [5.395, 8.51, 7.442], [6.852, 3.969, 9.364], [8.727, 2.674, 10.893], [4.312, 6.611, 10.527], [9.749, 0.4, 6.929], [2.838, 5.842, 6.584], [2.759, 2.892, 9.619], [8.321, 6.283, 10.869], [6.794, 6.037, 11.306], [6.639, 9.308, 8.178], [1.596, 1.596, 6.238], [8.474, 1.976, 17.401], [2.412, 4.269, 6.299], [5.808, 8.26, 12.145], [6.451, 1.629, 10.071], [9.667, 7.594, 5.935], [8.064, 9.692, 5.42], [3.178, 5.734, 9.74], [0.899, 9.18, 9.18], [7.376, 5.182, 8.43], [8.422, 6.083, 9.273], [0.543, 6.624, 13.249], [4.347, 2.328, 11.911], [4.57, 6.514, 22.769], [4.24, 8.263, 24.58], [3.091, 10.014, 24.154], [7.048, 4.764, 24.534], [9.101, 6.856, 19.772], [9.493, 8.266, 24.577], [7.091, 10.017, 22.574], [5.127, 0.289, 14.924], [0.427, 1.264, 23.048], [5.759, 5.686, 15.759], [5.684, 4.763, 23.055], [3.022, 3.382, 18.633], [3.094, 3.013, 24.152], [1.796, 4.769, 24.53], [7.791, 2.853, 16.206], [7.097, 6.508, 22.572], [1.924, 2.017, 16.447], [6.95, 9.843, 20.253], [4.567, 3.014, 22.761], [4.566, 10.016, 22.769], [9.818, 6.517, 22.764], [1.795, 1.264, 24.52], [9.492, 4.769, 24.58], [0.513, 10.045, 19.988], [4.909, 6.12, 13.139], [8.347, 6.514, 24.157], [5.682, 1.266, 23.059], [9.49, 1.26, 24.576], [8.345, 3.015, 24.162], [8.954, 9.724, 19.831], [1.842, 3.018, 22.568], [9.708, 4.771, 19.255], [7.039, 4.09, 14.909], [7.097, 3.014, 22.576], [0.965, 8.254, 20.743], [9.818, 3.018, 22.772], [8.373, 2.888, 18.78], [3.943, 9.142, 14.811], [9.812, 10.014, 22.759], [7.051, 8.264, 24.526], [3.733, 2.156, 15.377], [1.842, 10.011, 22.567], [1.846, 6.513, 22.567], [7.012, 3.093, 20.408], [7.174, 6.523, 20.392], [4.236, 1.268, 24.58], [1.867, 6.373, 20.323], [3.094, 6.513, 24.155], [0.472, 1.328, 20.915], [1.787, 2.97, 20.482], [5.911, 10.399, 16.88], [1.007, 5.71, 18.557], [0.485, 4.784, 20.922], [0.466, 3.193, 18.835], [0.433, 4.768, 23.053], [3.282, 1.642, 20.714], [1.798, 8.266, 24.524], [8.266, 4.684, 20.626], [7.595, 0.618, 17.554], [8.345, 10.013, 24.156], [7.048, 1.268, 24.535], [9.098, 8.065, 18.101], [6.095, 8.205, 21.016], [4.238, 4.76, 24.575], [0.431, 8.267, 23.049], [5.68, 8.265, 23.056], [2.988, 4.652, 20.84], [6.448, 1.21, 20.861], [5.841, 4.849, 20.941], [7.858, 8.242, 16.495], [2.794, 10.102, 15.942], [2.011, 0.371, 18.597], [5.34, 10.287, 18.859], [6.137, 5.8, 18.641], [0.107, 4.437, 16.06], [8.439, 5.52, 14.986], [1.021, 0.284, 16.815], [1.087, 5.099, 12.342], [5.067, 3.5, 14.6], [8.848, 5.828, 17.556], [0.047, 9.546, 12.316], [4.054, 1.418, 18.979], [10.389, 7.116, 16.089], [6.367, 7.061, 17.086], [3.702, 4.202, 9.622], [7.123, 8.159, 18.824], [5.441, 3.037, 19.172], [9.957, 1.39, 17.04], [3.978, 5.396, 14.715], [2.97, 7.213, 15.116], [3.139, 4.186, 16.049], [4.422, 4.821, 19.417], [1.05, 7.923, 14.698], [0.412, 9.7, 15.346], [1.568, 3.933, 17.3], [5.146, 8.53, 16.361], [0.192, 9.347, 18.01]]}, "structure_after_r2SCAN": {"cell_angstrom": [10.5, 10.5, 30.0], "elements": "O Si Si O O Si Si O O Si O O O O O O Si Si O O O O O Si O O O O O Si O O Si Si Si O O O O O Si O Si O O Si O Si O O O O O O Si Si Si O Si O Si O O O O O Si Si Si O O O O O Hf O O O O O Hf O Hf O Hf O O O O Hf O O O O O Hf O Hf Hf O Hf O O Hf Hf O O O O Hf O O Hf O O Hf Hf O Hf Hf O Hf Hf O O O Hf O O O O Hf O Hf O O Hf Hf O O O O O O O O O O Nb Nb O O O Sn O Sn O O O O Sn O O Sn Sn O Sn O O", "tags": "1000100101101101111100110000111110100111001011001001100111001011001001112222122121212212112222211222212112121122122112121111112121122112221111111111111111111111111111111", "positions_angstrom": [[1.985, 2.87, 11.083], [0.858, 0.258, 6.806], [0.683, 7.931, 6.458], [0.767, 7.976, 8.089], [4.63, 1.311, 17.023], [5.648, 7.048, 6.713], [1.409, 3.101, 6.872], [2.545, 4.692, 13.27], [6.904, 7.275, 5.661], [2.754, 1.911, 12.203], [7.722, 3.369, 13.13], [8.52, 2.298, 8.334], [2.532, 1.919, 13.758], [5.158, 0.011, 11.429], [2.857, 6.079, 8.178], [2.298, 0.446, 11.684], [9.571, 5.502, 16.033], [4.968, 1.429, 10.672], [8.945, 7.632, 11.344], [1.808, 8.779, 10.47], [10.346, 3.455, 6.613], [1.143, 9.414, 5.924], [10.475, 3.456, 12.777], [9.308, 9.2, 11.285], [4.306, 6.373, 6.057], [8.108, 4.556, 7.112], [7.948, 8.412, 7.745], [8.141, 2.042, 5.861], [7.898, 9.928, 11.703], [7.658, 2.602, 9.666], [9.203, 5.103, 11.585], [1.773, 5.656, 10.622], [5.367, 6.673, 11.748], [8.178, 8.204, 6.125], [6.374, 9.475, 11.298], [1.36, 10.481, 8.329], [1.685, 6.778, 5.931], [3.812, 1.598, 9.507], [6.462, 9.133, 9.732], [2.388, 8.807, 13.218], [8.206, 0.493, 6.414], [6.148, 6.028, 7.861], [8.973, 3.563, 12.171], [6.993, 0.261, 7.509], [3.471, 6.406, 19.226], [1.652, 9.51, 11.942], [1.627, 2.932, 8.458], [8.802, 3.104, 6.938], [9.911, 9.542, 9.814], [5.395, 8.51, 7.442], [6.852, 3.969, 9.364], [8.735, 2.635, 10.863], [4.278, 6.582, 10.523], [9.749, 0.4, 6.929], [2.838, 5.842, 6.584], [2.762, 2.86, 9.612], [8.315, 6.252, 10.87], [6.772, 6.037, 11.26], [6.639, 9.308, 8.178], [1.596, 1.596, 6.238], [8.438, 1.782, 17.349], [2.412, 4.269, 6.299], [5.769, 8.223, 12.124], [6.441, 1.621, 10.049], [9.667, 7.594, 5.935], [8.064, 9.692, 5.42], [3.155, 5.698, 9.736], [0.899, 9.18, 9.18], [7.376, 5.182, 8.43], [8.438, 6.061, 9.271], [0.532, 6.532, 13.205], [4.33, 2.293, 11.885], [4.501, 6.297, 22.71], [4.171, 8.046, 24.521], [3.022, 9.797, 24.095], [6.979, 4.547, 24.475], [9.039, 6.64, 19.715], [9.424, 8.05, 24.518], [7.022, 9.8, 22.515], [5.095, 0.118, 14.878], [0.358, 1.047, 22.988], [5.754, 5.535, 15.711], [5.615, 4.546, 22.996], [2.982, 3.18, 18.57], [3.025, 2.796, 24.092], [1.727, 4.552, 24.471], [7.763, 2.68, 16.16], [7.028, 6.291, 22.513], [1.885, 1.864, 16.388], [6.903, 9.633, 20.219], [4.498, 2.797, 22.702], [4.497, 9.8, 22.71], [9.749, 6.3, 22.705], [1.726, 1.047, 24.461], [9.423, 4.552, 24.521], [0.474, 9.84, 19.945], [4.894, 6.045, 13.117], [8.278, 6.297, 24.098], [5.613, 1.049, 23.0], [9.421, 1.043, 24.516], [8.276, 2.798, 24.103], [8.914, 9.503, 19.78], [1.773, 2.801, 22.509], [9.648, 4.563, 19.213], [7.018, 3.936, 14.89], [7.028, 2.798, 22.517], [0.897, 8.037, 20.664], [9.749, 2.801, 22.713], [8.326, 2.665, 18.736], [3.914, 8.993, 14.773], [9.742, 9.797, 22.7], [6.982, 8.047, 24.467], [3.697, 2.029, 15.364], [1.773, 9.794, 22.508], [1.777, 6.296, 22.508], [6.958, 2.88, 20.358], [7.11, 6.309, 20.354], [4.167, 1.052, 24.521], [1.812, 6.173, 20.28], [3.025, 6.296, 24.096], [0.421, 1.121, 20.85], [1.741, 2.751, 20.43], [5.871, 10.208, 16.836], [0.957, 5.518, 18.495], [0.429, 4.58, 20.86], [0.419, 2.996, 18.774], [0.364, 4.551, 22.994], [3.246, 1.432, 20.661], [1.73, 8.049, 24.465], [8.202, 4.476, 20.572], [7.561, 0.422, 17.48], [8.276, 9.796, 24.097], [6.979, 1.051, 24.476], [9.074, 7.87, 18.068], [6.031, 7.996, 20.952], [4.169, 4.543, 24.516], [0.362, 8.051, 22.99], [5.611, 8.048, 22.996], [2.932, 4.44, 20.78], [6.394, 0.997, 20.793], [5.781, 4.646, 20.876], [7.848, 8.035, 16.45], [2.765, 9.918, 15.931], [1.974, 0.2, 18.539], [5.295, 10.095, 18.796], [6.064, 5.613, 18.58], [0.097, 4.262, 15.979], [8.429, 5.35, 14.916], [0.994, 0.119, 16.782], [1.076, 5.003, 12.314], [5.034, 3.369, 14.559], [8.81, 5.609, 17.49], [0.045, 9.516, 12.304], [4.022, 1.231, 18.93], [10.378, 6.932, 16.056], [6.342, 6.894, 17.062], [3.7, 4.173, 9.607], [7.083, 7.963, 18.772], [5.394, 2.837, 19.121], [9.918, 1.217, 16.973], [3.971, 5.258, 14.686], [2.94, 7.05, 15.076], [3.112, 4.051, 16.019], [4.363, 4.623, 19.366], [1.04, 7.771, 14.694], [0.389, 9.539, 15.291], [1.521, 3.77, 17.263], [5.118, 8.342, 16.311], [0.156, 9.174, 17.955]]}, "run_times": ["melt and quench of 2 cells with the learned potential PET-MAD, 64 runs (169 atoms): 3,264 to 5,570 s each on 4 vCPUs (AMD EPYC, Intel Xeon).", "r²SCAN relaxation, 126 runs (169 atoms): 157 to 1,310 s each on 16 vCPUs (AMD EPYC, Intel Xeon).", "HSE06 single point, 3 runs (169 atoms): 434 to 859 s each on 16 vCPUs (AMD EPYC, Intel Xeon)."]}